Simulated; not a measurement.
{"material": "Ag(001) on CeO₂(111) (fluorite structure)", "family": "metal films on oxides and halides", "design": {"metal": "Ag(001)", "substrate": "CeO2(111)"}, "interface": "Ag(001) on CeO₂(111) (fluorite structure)", "metal_structure": "fcc", "model": "A clean film on a clean face, at 0 K. It is strained to a common cell with at least six of its atoms to a layer, and never to a smaller one or a multiple of that, even where the two lattices match, so it usually meets the face at many different sites. The work of adhesion is the work to part them, or twice the metal's surface energy if that is less. The contact angle follows from it by the Young–Dupré equation.", "method": "r²SCAN+rVV10 with PAW at 450 eV, in the DFT code. The learned potential PET-MAD searched for the face's reconstruction and the film's placing, and DFT relaxed the lowest that it found, with the ceramic's lower half held and the film's outer layers rigid. There is no dipole correction. Each material's crystal and surface energy, and an insulator's band edges, were calculated once beforehand, and aren't among this design's timed runs.", "check_against_measurements": {"summary": "The work of adhesion was compared with published wetting, mostly read at second hand (Harding 1970, Ogino 1973, Li 1992, Gladkikh 2015, and others). Nearly all is of liquid drops, whose works were divided by 0.78, the median ratio of the liquids' measured tensions to the calculated surface energies. On 46 pairs, changes were 0.73 J/m² off, against 0.84 for predicting none, but changes of substrate alone were no better than predicting none, and Fe, Co and Ni on silica came out about 1 J/m² too low. So the least change is supported only for a change of metal. A single contact angle, fitted to all pairs, does better, at 0.60. Pairs that reacted in the laboratory were left out, though some are allowed here, such as Ti on MgO. The angle was not scored, and the height and the barrier are unchecked. Three pairs that were found later, on Y₂O₃ and BaTiO₃, were missed by 0.4 to 0.6 J/m², and leave those figures nearly as they are. Only 16 of the listed crystals were compared, so the rest are unchecked, as are films of Sb, Bi and compounds.", "properties": {"work of adhesion": {"bar": "missed, with an error in a change of 0.73 J/m² where at most 0.45 was allowed, and 73% of signs right where 80% were needed", "least_change_taken_as_resolved": "0.8 J/m²"}}, "failed": {"a work of adhesion's change between two substrates": "an error in a change of 0.68 J/m², against a bar of 0.45 and 0.60 for predicting no change"}}, "warnings": ["A barrier below about 1 eV may be no barrier at all, since r²SCAN's Fermi level stops near its own conduction edge, which lies up to 0.8 eV below HSE06's.", "There is no Hubbard U, and no spin unless the metal is a magnet, so electrons that pass to the oxide's cations are poorly described."], "work_of_adhesion_J_per_m2": 0.94, "work_to_part_J_per_m2": 0.94, "work_to_part_before_sides_relax_J_per_m2": 1.14, "work_to_part_by_PET_MAD_J_per_m2": 0.73, "given_back_as_sides_relax_J_per_m2": {"film": 0.02, "ceramic": 0.19}, "contact_angle_degrees": 106, "metal_surface_energy_J_per_m2": 1.29, "ceramic_surface_energy_mean_of_both_faces_J_per_m2": 1.06, "first_layer_above_highest_ceramic_atom_angstrom": 2.11, "first_layer_to_nearest_ceramic_atom": {"Ag–O": {"least_angstrom": 2.25, "mean_angstrom": 2.55, "film_atoms": 11, "film_atoms_near_the_least": 6, "near_means_within_angstrom": 0.35}, "Ag–Ce": {"least_angstrom": 3.28, "mean_angstrom": 3.42, "film_atoms": 11, "film_atoms_near_the_least": 10, "near_means_within_angstrom": 0.35}}, "in_the_top_angstrom_of_a_cell_of_the_bare_face": "1 O and 1 Ce", "area_angstrom2": 89.1, "film_principal_strains": [0.0367, -0.0594], "angle_as_laid_between_film_shortest_in_plane_bond_and_face_shortest_repeat_degrees": 5.8, "k_mesh": [4, 2, 1], "electron_barrier_with_HSE06_edges_eV": 0.85, "ceramic_HSE06_gap_on_its_mesh_eV": 3.7, "barrier_range_over_the_middle_atoms_eV": 0.27, "barrier_definition": "The bulk's HSE06 conduction edge, lined up on the electrostatic potential at the slab's middle atoms, less the slab's r²SCAN+rVV10 Fermi level. The range is the span of those atoms' line-ups. That span is between single sites of a thin, relaxed slab, and isn't the mean's error. In 173 test designs the innermost atoms alone moved the mean by at most about 0.25 eV.", "bulk_HSE06_and_r2SCAN_edges_seconds_on_16_CPUs": 5, "structure_relaxed_by_PET_MAD": {"cell_angstrom": [[5.75, 3.32, 0.0], [-3.833, 13.279, 0.0], [0.0, 0.0, 27.354]], "elements": ["O", "O", "O", "O", "O", "O", "O", "Ce", "Ce", "Ce", "Ce", "Ce", "Ce", "Ce", "O", "O", "O", "O", "O", "O", "O", "O", "O", "O", "O", "O", "O", "O", "Ce", "Ce", "Ce", "Ce", "Ce", "Ce", "Ce", "O", "O", "O", "O", "O", "O", "O", "O", "O", "O", "O", "O", "O", "O", "Ce", "Ce", "Ce", "Ce", "Ce", "Ce", "Ce", "O", "O", "O", "O", "O", "O", "O", "Ag", "Ag", "Ag", "Ag", "Ag", "Ag", "Ag", "Ag", "Ag", "Ag", "Ag", "Ag", "Ag", "Ag", "Ag", "Ag", "Ag", "Ag", "Ag", "Ag", "Ag", "Ag", "Ag", "Ag", "Ag", "Ag", "Ag", "Ag", "Ag", "Ag", "Ag", "Ag", "Ag", "Ag", "Ag", "Ag", "Ag", "Ag", "Ag", "Ag", "Ag", "Ag", "Ag", "Ag"], "positions_angstrom": [[1.915, 12.172, 5.5], [-1.918, 12.172, 5.5], [3.832, 8.852, 5.5], [-0.001, 8.852, 5.5], [3.832, 2.213, 5.5], [-0.001, 2.213, 5.5], [1.915, 5.532, 5.5], [-0.002, 11.066, 6.263], [1.915, 14.385, 6.263], [1.915, 7.746, 6.263], [-1.918, 7.746, 6.263], [1.915, 1.107, 6.263], [3.832, 4.426, 6.263], [-0.002, 4.426, 6.263], [-1.918, 9.959, 7.05], [-0.001, 13.278, 7.05], [-0.001, 6.639, 7.05], [1.915, 9.959, 7.05], [5.749, 3.319, 7.05], [1.915, 3.319, 7.05], [3.832, 6.639, 7.05], [-0.001, 11.065, 8.576], [1.915, 14.385, 8.576], [1.915, 7.745, 8.576], [-1.918, 7.745, 8.576], [1.915, 1.106, 8.576], [3.832, 4.426, 8.576], [-0.001, 4.426, 8.576], [-1.917, 9.959, 9.373], [0.0, 13.279, 9.373], [0.0, 6.639, 9.373], [1.917, 9.959, 9.373], [0.0, 0.0, 9.373], [1.917, 3.32, 9.373], [3.833, 6.639, 9.373], [1.924, 12.168, 10.199], [-1.913, 12.168, 10.2], [3.838, 8.853, 10.217], [-0.001, 8.854, 10.194], [-0.004, 15.49, 10.197], [-0.007, 2.22, 10.201], [1.92, 5.538, 10.207], [-1.911, 9.94, 11.778], [0.018, 13.266, 11.766], [0.015, 6.673, 11.791], [1.888, 9.96, 11.782], [5.747, 3.334, 11.756], [1.901, 3.322, 11.768], [3.838, 6.633, 11.811], [1.914, 12.177, 12.508], [-1.916, 12.179, 12.508], [3.837, 8.856, 12.531], [-0.007, 8.857, 12.513], [3.833, 2.219, 12.5], [0.001, 2.215, 12.516], [1.916, 5.526, 12.529], [-0.045, 11.082, 13.485], [1.927, 14.405, 13.405], [1.948, 7.78, 13.512], [-1.95, 7.719, 13.443], [1.922, 1.096, 13.386], [3.823, 4.362, 13.441], [0.033, 4.48, 13.451], [1.583, 4.644, 15.671], [-0.094, 2.321, 15.784], [3.943, 3.333, 15.597], [1.187, 8.644, 15.602], [-0.592, 6.217, 15.628], [3.376, 7.072, 15.607], [0.584, 12.524, 15.597], [-1.086, 10.19, 15.566], [2.948, 11.108, 15.585], [-1.664, 14.104, 15.597], [2.295, 14.932, 15.579], [3.636, 5.168, 17.732], [1.933, 2.743, 17.735], [0.157, 0.284, 17.697], [3.149, 9.121, 17.68], [1.392, 6.69, 17.701], [-0.366, 4.284, 17.739], [2.621, 13.02, 17.664], [0.896, 10.613, 17.666], [-0.838, 8.236, 17.663], [0.336, 14.517, 17.639], [-1.404, 12.112, 17.662], [1.657, 4.719, 19.816], [-0.085, 2.304, 19.816], [3.922, 3.21, 19.816], [1.135, 8.642, 19.816], [-0.608, 6.228, 19.816], [3.4, 7.133, 19.816], [0.612, 12.565, 19.816], [-1.13, 10.151, 19.816], [2.877, 11.056, 19.816], [-1.653, 14.074, 19.816], [2.354, 14.98, 19.816], [3.661, 5.171, 21.854], [1.919, 2.757, 21.854], [0.176, 0.343, 21.854], [3.138, 9.095, 21.854], [1.396, 6.68, 21.854], [-0.346, 4.266, 21.854], [2.616, 13.018, 21.854], [0.873, 10.604, 21.854], [-0.869, 8.189, 21.854], [0.351, 14.527, 21.854], [-1.392, 12.112, 21.854]]}, "structure_relaxed_by_DFT": {"cell_angstrom": [[5.75, 3.32, 0.0], [-3.833, 13.279, 0.0], [0.0, 0.0, 27.354]], "elements": ["O", "O", "O", "O", "O", "O", "O", "Ce", "Ce", "Ce", "Ce", "Ce", "Ce", "Ce", "O", "O", "O", "O", "O", "O", "O", "O", "O", "O", "O", "O", "O", "O", "Ce", "Ce", "Ce", "Ce", "Ce", "Ce", "Ce", "O", "O", "O", "O", "O", "O", "O", "O", "O", "O", "O", "O", "O", "O", "Ce", "Ce", "Ce", "Ce", "Ce", "Ce", "Ce", "O", "O", "O", "O", "O", "O", "O", "Ag", "Ag", "Ag", "Ag", "Ag", "Ag", "Ag", "Ag", "Ag", "Ag", "Ag", "Ag", "Ag", "Ag", "Ag", "Ag", "Ag", "Ag", "Ag", "Ag", "Ag", "Ag", "Ag", "Ag", "Ag", "Ag", "Ag", "Ag", "Ag", "Ag", "Ag", "Ag", "Ag", "Ag", "Ag", "Ag", "Ag", "Ag", "Ag", "Ag", "Ag", "Ag", "Ag", "Ag"], "positions_angstrom": [[1.915, 12.172, 5.5], [-1.918, 12.172, 5.5], [3.832, 8.852, 5.5], [-0.001, 8.852, 5.5], [3.832, 2.213, 5.5], [-0.001, 2.213, 5.5], [1.915, 5.532, 5.5], [-0.002, 11.066, 6.263], [1.915, 14.385, 6.263], [1.915, 7.746, 6.263], [-1.918, 7.746, 6.263], [1.915, 1.107, 6.263], [3.832, 4.426, 6.263], [-0.002, 4.426, 6.263], [-1.918, 9.959, 7.05], [-0.001, 13.278, 7.05], [-0.001, 6.639, 7.05], [1.915, 9.959, 7.05], [5.749, 3.319, 7.05], [1.915, 3.319, 7.05], [3.832, 6.639, 7.05], [-0.001, 11.065, 8.576], [1.915, 14.385, 8.576], [1.915, 7.745, 8.576], [-1.918, 7.745, 8.576], [1.915, 1.106, 8.576], [3.832, 4.426, 8.576], [-0.001, 4.426, 8.576], [-1.917, 9.959, 9.373], [0.0, 13.279, 9.373], [0.0, 6.639, 9.373], [1.917, 9.959, 9.373], [0.0, 0.0, 9.373], [1.917, 3.32, 9.373], [3.833, 6.639, 9.373], [1.926, 12.169, 10.2], [-1.917, 12.168, 10.2], [3.833, 8.852, 10.216], [0.001, 8.849, 10.198], [-0.006, 15.487, 10.199], [-0.007, 2.217, 10.204], [1.922, 5.54, 10.208], [-1.902, 9.947, 11.757], [0.016, 13.257, 11.748], [0.011, 6.656, 11.772], [1.894, 9.958, 11.766], [5.747, 3.327, 11.74], [1.902, 3.327, 11.753], [3.843, 6.641, 11.797], [1.923, 12.172, 12.476], [-1.91, 12.172, 12.486], [3.836, 8.856, 12.508], [-0.004, 8.852, 12.482], [3.837, 2.208, 12.471], [0.005, 2.205, 12.489], [1.915, 5.526, 12.499], [-0.04, 11.078, 13.472], [1.928, 14.395, 13.36], [1.943, 7.774, 13.483], [-1.94, 7.731, 13.408], [1.924, 1.093, 13.341], [3.834, 4.365, 13.416], [0.042, 4.487, 13.466], [1.574, 4.637, 15.647], [-0.096, 2.32, 15.762], [3.944, 3.342, 15.57], [1.173, 8.646, 15.59], [-0.61, 6.198, 15.612], [3.354, 7.052, 15.573], [0.587, 12.531, 15.568], [-1.094, 10.196, 15.53], [2.941, 11.106, 15.563], [-1.661, 14.112, 15.565], [2.291, 14.932, 15.55], [3.63, 5.17, 17.69], [1.932, 2.746, 17.686], [0.159, 0.289, 17.657], [3.143, 9.111, 17.634], [1.38, 6.676, 17.658], [-0.376, 4.273, 17.706], [2.62, 13.02, 17.625], [0.895, 10.616, 17.632], [-0.84, 8.235, 17.624], [0.336, 14.52, 17.604], [-1.406, 12.112, 17.617], [1.654, 4.719, 19.737], [-0.088, 2.305, 19.737], [3.919, 3.21, 19.737], [1.132, 8.643, 19.737], [-0.611, 6.228, 19.737], [3.397, 7.134, 19.737], [0.609, 12.566, 19.737], [-1.134, 10.152, 19.737], [2.874, 11.057, 19.737], [-1.656, 14.075, 19.737], [2.351, 14.98, 19.737], [3.658, 5.172, 21.774], [1.916, 2.758, 21.774], [0.173, 0.344, 21.774], [3.135, 9.095, 21.774], [1.393, 6.681, 21.774], [-0.349, 4.267, 21.774], [2.613, 13.019, 21.774], [0.87, 10.604, 21.774], [-0.872, 8.19, 21.774], [0.348, 14.528, 21.774], [-1.395, 12.113, 21.774]]}, "notes_on_the_results": {"warnings": ["The ceramic's top, from which the height is taken, is at its highest O, and 0.24 Å above the bare face's. Of the atoms in its outer 1 Å, 6 of 7 O have risen by 0.12 to 0.24 Å. The rest have kept their heights within 0.1 Å."]}, "run_times": ["search of a film's placings with PET-MAD (107 atoms): 63 s on 16 vCPUs (AMD EPYC).", "r²SCAN+rVV10 relaxation of a slab, 3 runs (63 to 107 atoms): 239 to 3,080 s each on 16 vCPUs (AMD EPYC).", "r²SCAN+rVV10 relaxation of a slab, 2 runs (44 atoms): 35 to 83 s each on 16 vCPUs (AMD EPYC).", "r²SCAN+rVV10 levels of a slab (107 atoms): 637 s on 16 vCPUs (AMD EPYC)."]}